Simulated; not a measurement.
{"formula": "C33H20", "space_group": "I-4", "property": "electric field gradients and quadrupole couplings", "method": {"name": "r²SCAN+rVV10", "program": "dft", "known_error": "In our tests on 74 crystals, 83 quadrupole couplings of various elements lay typically 10% from the measured ones, and within 25% four times in five, though small ones can be far off."}, "notes": ["The gradients are for atoms at rest. Vzz is the tensor's principal value of largest size. A coupling is the size of eQVzz/h, for the isotope's tabulated quadrupole moment Q (Stone, IAEA, INDC(NDS)-0833, 2021). A site's number counts its element's sites in the structure's order.", "Our tests had no ²H. Where water or a CH₃, NH₃ or NH₄ group turns, a measured coupling is an average, and can be far smaller.", "The remaining notes are on the crystal's structure and ground state.", "In a crystal of molecules, the gap in r²SCAN+rVV10 was typically 35 to 45% narrower than by G₀W₀ in our tests."], "caution": "Some of these results are doubtful; see the notes after them.", "values": {"sites": {"C1": {"Vzz_1e21_V_per_m2": -0.008, "asymmetry": 0.0}, "C2": {"Vzz_1e21_V_per_m2": 2.73, "asymmetry": 0.21}, "C3": {"Vzz_1e21_V_per_m2": 2.45, "asymmetry": 0.68}, "C4": {"Vzz_1e21_V_per_m2": 2.84, "asymmetry": 0.1}, "C5": {"Vzz_1e21_V_per_m2": 2.01, "asymmetry": 0.99}, "C6": {"Vzz_1e21_V_per_m2": -2.5, "asymmetry": 0.02}, "C7": {"Vzz_1e21_V_per_m2": -2.46, "asymmetry": 0.09}, "C8": {"Vzz_1e21_V_per_m2": 3.12, "asymmetry": 0.11}, "C9": {"Vzz_1e21_V_per_m2": 2.84, "asymmetry": 0.18}, "H1": {"Vzz_1e21_V_per_m2": 3.15, "asymmetry": 0.01, "Vzz_axis": "towards a neighbouring C", "isotope": "2H", "quadrupole_coupling_size_MHz": 0.218, "highest_NQR_line_MHz": 0.164}, "H2": {"Vzz_1e21_V_per_m2": 2.85, "asymmetry": 0.06, "Vzz_axis": "towards a neighbouring C", "isotope": "2H", "quadrupole_coupling_size_MHz": 0.197, "highest_NQR_line_MHz": 0.151}, "H3": {"Vzz_1e21_V_per_m2": 2.85, "asymmetry": 0.07, "Vzz_axis": "towards a neighbouring C", "isotope": "2H", "quadrupole_coupling_size_MHz": 0.197, "highest_NQR_line_MHz": 0.151}, "H4": {"Vzz_1e21_V_per_m2": 2.86, "asymmetry": 0.07, "Vzz_axis": "towards a neighbouring C", "isotope": "2H", "quadrupole_coupling_size_MHz": 0.198, "highest_NQR_line_MHz": 0.152}, "H5": {"Vzz_1e21_V_per_m2": 2.89, "asymmetry": 0.06, "Vzz_axis": "towards a neighbouring C", "isotope": "2H", "quadrupole_coupling_size_MHz": 0.199, "highest_NQR_line_MHz": 0.153}}}, "structure": {"cell": {"a": 12.632, "c": 6.984}, "sites": [["C", "2a", 0, 0, 0], ["C", "8g", 0.0146, 0.2081, 0.3969], ["C", "8g", 0.0315, 0.9067, 0.1306], ["C", "8g", 0.0361, 0.122, 0.2808], ["C", "8g", 0.0775, 0.7318, 0.3681], ["C", "8g", 0.0625, 0.3799, 0.9283], ["C", "8g", 0.0996, 0.6411, 0.481], ["C", "8g", 0.1241, 0.8485, 0.1064], ["C", "8g", 0.1473, 0.7628, 0.2233], ["H", "8g", -0.007, 0.364, 0.8465], ["H", "8g", 0.0688, 0.2292, 0.5112], ["H", "8g", 0.0762, 0.8927, 0.6932], ["H", "8g", 0.1298, 0.1808, 1.0024], ["H", "8g", 0.2202, 0.719, 0.2019]], "relaxed_in": "r²SCAN+rVV10", "starting_structure": "a measured one from the Crystallography Open Database"}, "ground_state": {"method": "r²SCAN+rVV10", "program": "dft", "energy_above_hull_meV_per_atom": 337, "magnetic_order": "none"}, "notes_on_the_results": {"notes": ["Where the asymmetry is near 1, Vzz's sign and axis say little.", "The remaining notes are on the crystal's structure and ground state.", "Its volume ends 8% smaller than in the measured structure from which it began. The calculation leaves out thermal and zero-point expansion."]}, "run_times": {"this_property": ["r²SCAN+rVV10 single point with electric field gradients (53 atoms, 81 k-points): 21 s on 16 vCPUs (AMD EPYC)."]}}